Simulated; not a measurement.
{"material": "HfO2 with Si on 6.25% of the cation sites and Sn on 6.25% of the cation sites, stress-free", "series": ["Fluorite oxides with 2 Si on cation sites and 2 Sn on cation sites, in a cell of 32 formula units, stress-free: the host changes", "HfO2 with 2 Si on cation sites and 2 X on cation sites, in a cell of 32 formula units, stress-free: the element X changes", "HfO2 with n Si on cation sites and n Sn on cation sites, in a cell of 32 formula units, stress-free: the number n changes"], "method": "Plane-wave PAW DFT in our DFT code, with static nuclei, in a neutral periodic cell of 32 formula units, Hf28Si2Sn2O64. Structures were searched with the learned potential PET-MAD, which also proposed the steps, and relaxed on r²SCAN+rVV10's forces at the k-point (¼, ¼, ¼). Values in r²SCAN, PBEsol and LDA are each relaxed again in that functional, on its own lattice, and HSE06's are single points on the r²SCAN+rVV10 structures. Energies, gaps and charges are taken on four k-points that include Γ, after a search for lower electronic states, which also tries spin in the main method, and in the others if the gap is narrow. A gap is between the last filled and the first empty level there, a defect's included. The smooth cutoff is centred at 570 eV, or 510 eV in HSE06. The cell's edges are free and its angles held. The polar phase's long axis is a, its polar and spacer layers alternate along b, and its polar axis is c. Space groups are those of the pure oxides. The starting state was tested for a plateau by relaxing its atoms further, towards 0.001 eV/Å, and then its cell if they moved, and any fall of over 0.5 meV per formula unit was kept. The reversed states and any minimum on a route weren't tested so. The cations are in one fixed quasi-random arrangement. Coordinations are Hoppe's effective ones, with their weighted bond lengths. The dopants' and vacancies' sites aren't searched again in the reversed state, so it can differ in energy. Uniform reversal is a climbing elastic band on which the rows of anions along c are held in step, as is the ions' net shift along a and b. The atoms are otherwise free. A barrier is its top over the starting state. That top wasn't tested for a second unstable direction, so a lower way may lie beside it. The polarisation is half the charge that a reversal moves along c, by Berry phases. Those phases, and the images' and the reversed state's energies, are at (¼, ¼, ¼). The steepest slope is the field along c at which the band's own path would run downhill throughout. Nothing is relaxed in a field, so it only estimates the intrinsic coercive field. Real films switch by nuclei and moving walls, at lower fields. The free path holds no atoms, and its barrier depends on the cell's size. It was searched with PET-MAD, on which its way between the saddles rests. The other methods have only the saddle that is highest in the main one.", "known_errors": ["The checks against measurements give mean differences, for r²SCAN+rVV10 unless another method is named. Our marks were set beforehand. A value's is in brackets, and changes between compositions or stresses have to be within 50% of their size, with 80% going the right way.", "The polarisation by the tetragonal route, against spontaneous ones inferred from Y-doped HfO2 films: 12% off on 3 values (mark 20%). This met our marks.", "That polarisation, against √3 times the remanent one of (111) HfO2 films with Ce, Y or Zr: 2.1 times as large on 5 values (mark 20%); the changes are 46% off; 2 of 2 go the right way. This missed our marks. A remanent value counts only the part of a film that is polar and switches.", "The steepest slope of a uniform reversal's energy against its polarisation, on the route where it's least, against the coercive fields along c of (111) HfO2 films with Ce, Y or Zr: 7.7 times as large on 5 values (mark 50%). This missed our marks. Films switch by nuclei and moving walls.", "Barriers have no measured values. Other dopants weren't checked, nor the effects of vacancies or strain.", "VASP's r²SCAN+rVV10 differs by 4% on 22 barriers (of 74 meV per formula unit on average).", "In undoped crystals, on 24 barriers (of 106 meV per formula unit on average), the differences from the RPA are 5% for r²SCAN+rVV10, 7% for r²SCAN, 5% for PBEsol, 9% for LDA and 12% for HSE06.", "The free path is searched twice, the second time harder, and the lower sound one is kept. ", "Our DFT code warns that the Berry phases' mesh is coarse, but 2×2×4 k-points changed 15 polarisations by 0.3% at most.", "Another quasi-random arrangement of the dopants changed 48 uniform barriers by 11% on average, and 37 meV per formula unit at most."], "doubts": ["Some of these results are doubtful; see the notes after them."], "starting_state": {"r²SCAN+rVV10": {"a_b_c_A": [5.314, 4.985, 5.036], "volume_per_cation_site_A3": 33.35, "by_element": {"Si": {"coordination": 4.9, "bond_A": 1.764, "bader_charge_e": 3.3}, "Hf": {"coordination": 6.2, "bond_A": 2.109, "bader_charge_e": 2.73}, "Sn": {"coordination": 5.9, "bond_A": 2.057, "bader_charge_e": 2.61}, "O": {"coordination": 3.0, "bond_A": 2.066, "bader_charge_e": -1.38}}, "mean_anion_shifts_from_fluorite_A": {"tetragonal_along_a": 0.413, "polar_along_c": 0.155, "antipolar_along_c": 0.245}}, "gap_eV": {"r²SCAN+rVV10": 4.65, "HSE06": 5.76}}, "uniform_reversal": {"by the tetragonal structure": {"motion": "The threefold oxygens go back through their fluorite sites, and the same layers end polar.", "barrier_meV_per_formula_unit": {"r²SCAN+rVV10": 20.6, "r²SCAN": 19.4, "PBEsol": 21.9, "LDA": 23.9, "HSE06": 23.2}, "polarisation_uC_per_cm2": {"r²SCAN+rVV10": 33.6, "r²SCAN": 27.1, "PBEsol": 35.1, "LDA": 39.6}, "steepest_slope_as_a_field_there_and_back_MV_per_cm": {"r²SCAN+rVV10": [14.8, 12.3], "r²SCAN": [28.7, 15.2], "PBEsol": [12.5, 10.0], "LDA": [11.0, 10.9]}, "reversed_state's_energy_meV_per_formula_unit": {"r²SCAN+rVV10": 13.6, "r²SCAN": 17.2, "PBEsol": 9.8, "LDA": 5.8}, "r²SCAN+rVV10": {"tetragonal_minimum": "a distorted one, in which only 50% of the Hf and Zr that could have eight bonds keep them", "note": "A structure on the way lies below both polar states, so they're only metastable against it.", "anions'_mean_travel_against_the_cations_A": 0.367, "effective_charge_of_an_anion_over_that_travel_e": -1.91, "images": {"charge_switched_uC_per_cm2": [0.0, 3.8, 5.7, 11.0, 16.1, 22.0, 28.3, 32.1, 37.9, 47.2, 58.4, 62.3, 67.1], "energy_meV_per_formula_unit": [0.0, 1.5, 2.5, -5.4, -18.4, -30.1, -34.9, -26.6, -9.3, 10.2, 20.8, 17.6, 13.6], "largest_force_left_eV_per_A": 0.03}}, "top": {"r²SCAN+rVV10": {"a_b_c_A": [5.305, 5.002, 5.019], "volume_per_cation_site_A3": 33.3, "by_element": {"Si": {"coordination": 4.4, "bond_A": 1.739, "bader_charge_e": 3.29}, "Hf": {"coordination": 6.2, "bond_A": 2.107, "bader_charge_e": 2.73}, "Sn": {"coordination": 5.9, "bond_A": 2.086, "bader_charge_e": 2.6}, "O": {"coordination": 2.9, "bond_A": 2.063, "bader_charge_e": -1.38}}, "mean_anion_shifts_from_fluorite_A": {"tetragonal_along_a": 0.4, "polar_along_c": -0.163, "antipolar_along_c": -0.21}}, "gap_eV": {"r²SCAN+rVV10": 4.44, "HSE06": 5.56}}}, "with the layers changing roles": {"motion": "The spacer layers turn polar as the polar ones turn into spacers. Halfway is the Pbcn structure, or the tetragonal one where the antipolar shift vanishes.", "barrier_meV_per_formula_unit": {"r²SCAN+rVV10": 18.8, "PBEsol": 19.5, "HSE06": 0.2}, "HSE06_along_the_band": {"about": "The r²SCAN+rVV10 top is image 9, where the start is 0. HSE06 was run on each inner image whose r²SCAN+rVV10 energy over the start is positive and exceeds 80% of HSE06's at that top, and its highest counts as its top. Its own path wasn't relaxed.", "energy_by_image_meV_per_formula_unit": {"1": -1.8, "2": -0.8, "3": -5.1, "4": -12.3, "5": -18.2, "6": -21.3, "7": -18.0, "8": -11.1, "9": -3.5, "10": 0.2, "11": -2.1}}, "polarisation_uC_per_cm2": {"r²SCAN+rVV10": 32.2, "r²SCAN": 28.2, "PBEsol": 33.9, "LDA": 38.1}, "steepest_slope_as_a_field_there_and_back_MV_per_cm": {"r²SCAN+rVV10": [6.8], "r²SCAN": [5.5, 5.8], "PBEsol": [6.8], "LDA": [11.2, 11.0]}, "reversed_state's_energy_meV_per_formula_unit": {"r²SCAN+rVV10": -4.2, "r²SCAN": -1.4, "PBEsol": -5.7, "LDA": -7.8}, "antipolar_shift_near_halfway_A": {"r²SCAN+rVV10": 0.34, "r²SCAN": 0.35, "PBEsol": 0.36, "LDA": 0.32}, "r²SCAN+rVV10": {"anions'_mean_travel_against_the_cations_A": 0.352, "effective_charge_of_an_anion_over_that_travel_e": -1.9, "images": {"charge_switched_uC_per_cm2": [0.0, 6.9, 13.9, 20.8, 25.3, 28.0, 29.0, 31.4, 35.3, 39.9, 48.6, 56.6, 64.4], "energy_meV_per_formula_unit": [0.0, 5.6, 14.7, 18.5, 17.1, 15.2, 14.8, 15.3, 17.6, 19.0, 12.8, 1.9, -4.2], "largest_force_left_eV_per_A": 0.04}}, "top": {"r²SCAN+rVV10": {"a_b_c_A": [5.48, 4.932, 5.083], "volume_per_cation_site_A3": 34.35, "by_element": {"Si": {"coordination": 5.3, "bond_A": 1.803, "bader_charge_e": 3.31}, "Hf": {"coordination": 5.8, "bond_A": 2.083, "bader_charge_e": 2.73}, "Sn": {"coordination": 5.9, "bond_A": 2.052, "bader_charge_e": 2.62}, "O": {"coordination": 2.8, "bond_A": 2.049, "bader_charge_e": -1.38}}, "mean_anion_shifts_from_fluorite_A": {"tetragonal_along_a": 0.491, "polar_along_c": -0.068, "antipolar_along_c": 0.312}}, "gap_eV": {"r²SCAN+rVV10": 4.87, "HSE06": 5.99}}}, "across the cation planes": {"motion": "The threefold oxygens go on through a plane of cations, by the Pbcm structure. That moves charge the opposite way to the other two routes.", "barrier_meV_per_formula_unit": {"r²SCAN+rVV10": 176.7, "r²SCAN": 194.6, "PBEsol": 177.1, "LDA": 169.8, "HSE06": 210.8}, "polarisation_uC_per_cm2": {"r²SCAN": 93.8, "PBEsol": 86.7, "LDA": 84.8}, "steepest_slope_as_a_field_there_and_back_MV_per_cm": {"r²SCAN+rVV10": [21.7, 24.4], "r²SCAN": [22.7, 23.8], "PBEsol": [19.8, 21.0], "LDA": [16.1, 19.2]}, "reversed_state's_energy_meV_per_formula_unit": {"r²SCAN+rVV10": 3.9, "r²SCAN": 5.9, "PBEsol": 1.6, "LDA": -1.5}, "r²SCAN+rVV10": {"anions'_mean_travel_against_the_cations_A": 0.904, "effective_charge_of_an_anion_over_that_travel_e": -2.04, "images": {"charge_switched_uC_per_cm2": [0.0, 7.8, 13.3, 17.9, 23.4, 34.6, 50.1, 68.5, 94.2, 115.5, 135.9, 151.9, 164.5, 170.7, 176.9], "energy_meV_per_formula_unit": [0.0, 8.6, 26.1, 36.4, 40.0, 76.8, 136.3, 159.5, 176.7, 159.4, 117.9, 71.4, 20.2, 10.7, 3.9], "largest_force_left_eV_per_A": 0.08}}, "top": {"r²SCAN+rVV10": {"a_b_c_A": [5.24, 4.928, 5.014], "volume_per_cation_site_A3": 32.37, "by_element": {"Si": {"coordination": 3.9, "bond_A": 1.675, "bader_charge_e": 3.28}, "Hf": {"coordination": 6.3, "bond_A": 2.117, "bader_charge_e": 2.72}, "Sn": {"coordination": 5.7, "bond_A": 2.071, "bader_charge_e": 2.58}, "O": {"coordination": 2.8, "bond_A": 2.049, "bader_charge_e": -1.37}}, "mean_anion_shifts_from_fluorite_A": {"tetragonal_along_a": 0.353, "polar_along_c": 0.635, "antipolar_along_c": 0.634}}, "gap_eV": {"r²SCAN+rVV10": 4.14, "HSE06": 5.21}}}}, "easiest_uniform_route": {"r²SCAN+rVV10": "with the layers changing roles or by the tetragonal structure (within 2 meV)", "PBEsol": "with the layers changing roles", "LDA": "by the tetragonal structure", "HSE06": "with the layers changing roles"}, "lowest_free_path_found": {"search": "PET-MAD relaxed 14 paths, towards 3 reversed states. The one that was kept, by its r²SCAN+rVV10 top, began as the route with the layers changing roles, taken as a moving front. It has 2 high summits in PET-MAD, of which r²SCAN+rVV10 refined 1.", "barrier_meV_per_formula_unit": {"r²SCAN+rVV10": 15.9, "r²SCAN": 4.7, "PBEsol": 15.5}, "PET-MAD": {"deepest_well_on_the_way_under_both_polar_states_meV_per_formula_unit": 20}, "r²SCAN+rVV10": {"barrier_eV_per_cell": 0.51, "barrier_over_the_lowest_uniform_one": 0.85, "rows_of_oxygen_at_the_top": {"under a fifth of the way": 2, "on their way": 13, "over four fifths of the way": 1}}, "top": {"r²SCAN+rVV10": {"a_b_c_A": [5.475, 4.934, 5.091], "volume_per_cation_site_A3": 34.38, "by_element": {"Si": {"coordination": 5.3, "bond_A": 1.789, "bader_charge_e": 3.31}, "Hf": {"coordination": 5.8, "bond_A": 2.084, "bader_charge_e": 2.73}, "Sn": {"coordination": 5.9, "bond_A": 2.053, "bader_charge_e": 2.62}, "O": {"coordination": 2.8, "bond_A": 2.047, "bader_charge_e": -1.38}}, "mean_anion_shifts_from_fluorite_A": {"tetragonal_along_a": 0.49, "polar_along_c": -0.039, "antipolar_along_c": 0.301}}, "gap_eV": {"r²SCAN+rVV10": 4.87, "HSE06": 6.0}}}, "changes": {"from": "HfO2, stress-free", "the barrier to uniform reversal by the tetragonal structure, in meV per formula unit": {"r²SCAN+rVV10": -65.0, "r²SCAN": -65.2, "PBEsol": -57.9, "LDA": -55.0, "HSE06": -57.0, "methods_agree_on_the_sign": "yes"}, "the barrier to uniform reversal with the layers changing roles, in meV per formula unit": {"HSE06": -51.8, "methods_agree_on_the_sign": "yes"}, "the barrier to uniform reversal across the cation planes, in meV per formula unit": {"r²SCAN+rVV10": 9.0, "r²SCAN": 12.6, "LDA": 3.6, "HSE06": 10.7, "methods_agree_on_the_sign": "yes"}, "the barrier on the lowest free path found, in meV per formula unit": {"r²SCAN+rVV10": -45.0, "r²SCAN": -60.7, "PBEsol": -44.5, "methods_agree_on_the_sign": "yes among these, but there is no value in LDA", "note": "The two paths lead to different reversed states, by different routes, which the methods can rank differently."}, "the polarisation that reverses by the tetragonal structure, in μC/cm²": {"r²SCAN+rVV10": -20.3, "r²SCAN": -25.1, "PBEsol": -19.3, "LDA": -17.3, "methods_agree_on_the_sign": "yes"}, "the polarisation that reverses across the cation planes, in μC/cm²": {"r²SCAN+rVV10": 20.2, "r²SCAN": 24.5, "PBEsol": 19.0, "LDA": 17.4, "methods_agree_on_the_sign": "yes"}}, "r²SCAN+rVV10_structure_at_the_top_with_the_layers_changing_roles": {"cell_A": [[10.96, 0.0, 0.0], [0.0, 9.864, 0.0], [0.0, 0.0, 10.166]], "fractional_positions": {"Si": "0.0364 0.0023 0.0112; 0.5390 0.5019 0.5112", "Hf": "0.0329 0.9979 0.5168; 0.9724 0.2346 0.2500; 0.9796 0.2427 0.7677; 0.0171 0.4926 0.0171; 0.0127 0.4978 0.5130; 0.9777 0.7657 0.2638; 0.9811 0.7672 0.7790; 0.2305 0.0064 0.2574; 0.2371 0.9934 0.7723; 0.2769 0.2591 0.0243; 0.2765 0.2582 0.5234; 0.2116 0.4958 0.7637; 0.2766 0.7466 0.0098; 0.2687 0.7459 0.5033; 0.5131 0.0017 0.0141; 0.5166 0.9918 0.5196; 0.4808 0.2695 0.2829; 0.4788 0.2656 0.7668; 0.5346 0.5015 0.0136; 0.4768 0.7420 0.2674; 0.7104 0.9953 0.2644; 0.7182 0.9963 0.7680; 0.7694 0.2474 0.0039; 0.7758 0.2443 0.5098; 0.7347 0.4914 0.2703; 0.7297 0.5057 0.7528; 0.7772 0.7571 0.0200; 0.7779 0.7569 0.5198", "Sn": "0.2124 0.4987 0.2654; 0.4680 0.7373 0.7492", "O": "0.1683 0.1054 0.0927; 0.0813 0.1139 0.3567; 0.1752 0.1130 0.6185; 0.0685 0.0916 0.8659; 0.0903 0.3697 0.1626; 0.1673 0.3850 0.4217; 0.0785 0.3770 0.6597; 0.1548 0.3672 0.9115; 0.1731 0.6073 0.1006; 0.0716 0.6117 0.3539; 0.1716 0.6063 0.5999; 0.0726 0.6099 0.8602; 0.0688 0.9009 0.1480; 0.1585 0.8725 0.3949; 0.0983 0.8698 0.6578; 0.1593 0.8756 0.9152; 0.4203 0.1441 0.1186; 0.3266 0.1504 0.3592; 0.4239 0.1391 0.6130; 0.3292 0.1398 0.8662; 0.3385 0.3785 0.1815; 0.4307 0.3860 0.4442; 0.3262 0.3625 0.6854; 0.4149 0.3744 0.9268; 0.4288 0.6434 0.0944; 0.3198 0.6429 0.3397; 0.4379 0.6228 0.5793; 0.3244 0.6379 0.8406; 0.3315 0.8714 0.1564; 0.4070 0.8726 0.4065; 0.3427 0.8661 0.6525; 0.4106 0.8718 0.9000; 0.6717 0.1078 0.1008; 0.5710 0.1090 0.3612; 0.6709 0.1057 0.6023; 0.5743 0.1141 0.8562; 0.5953 0.3722 0.1581; 0.6581 0.3731 0.4146; 0.5712 0.4000 0.6505; 0.6605 0.3758 0.8955; 0.6774 0.6117 0.1124; 0.5669 0.5885 0.3599; 0.6718 0.5985 0.5812; 0.5808 0.6150 0.8482; 0.5741 0.8807 0.1648; 0.6547 0.8682 0.4145; 0.5902 0.8661 0.6655; 0.6661 0.8858 0.9254; 0.9354 0.1221 0.0812; 0.8238 0.1369 0.3421; 0.9277 0.1413 0.5966; 0.8220 0.1453 0.8401; 0.8417 0.3669 0.1515; 0.9088 0.3709 0.3992; 0.8343 0.3705 0.6556; 0.9088 0.3735 0.9056; 0.9259 0.6418 0.1072; 0.8280 0.6416 0.3588; 0.9215 0.6419 0.6147; 0.8264 0.6517 0.8532; 0.8247 0.8635 0.1808; 0.9137 0.8755 0.4217; 0.8426 0.8782 0.6737; 0.9293 0.8883 0.9372"}}, "notes_on_the_results": {"doubts": ["The cell that is listed as the polar phase is strongly distorted, and lies 33% of the way to the tetragonal phase. The other energies count from it.", "In r²SCAN+rVV10 the band by the tetragonal structure passes through a structure 35 meV per formula unit below both polar states. The barrier that is given counts from the start, and the climb out of that structure is larger.", "In LDA the band with the layers changing roles turns sharply at its highest image, which thus wasn't climbing when the band ended. So that barrier is only that image's height, and may be no saddle's.", "In PET-MAD the free path passes through a structure 20 meV per formula unit below both polar states. The barrier that is given counts from the start, and the climb out of that structure is larger.", "The structure found as the free path's top lies no higher than an end of its path in LDA (-1.7 meV per formula unit) and HSE06 (-6.7 meV per formula unit), so it's no top there, and isn't given as a barrier.", "The free path's top lies at 0.11 eV a cell in PET-MAD and 0.51 in r²SCAN+rVV10, where an atom has moved 0.23 Å from the path. So the search is a poor guide here, and it wasn't tested that this saddle still joins the two states."]}, "run_times": ["tighter r²SCAN+rVV10 relaxations of the phases in our DFT code, 15 runs (96 atoms): 66 to 135 s each on 8 vCPUs (AMD EPYC 9755, Intel Xeon 6975P-C).", "one route's r²SCAN+rVV10 relaxations and elastic bands in our DFT code, with starts and steps from PET-MAD, 4 runs (96 atoms): 1,158 to 2,735 s each on 8 vCPUs (AMD EPYC 9755).", "a search for paths with PET-MAD, and its r²SCAN+rVV10 saddles in our DFT code, 2 runs (96 atoms): 1,048 to 1,247 s each on 16 vCPUs (Intel Xeon 6975P-C, Intel Xeon Platinum 8488C).", "r²SCAN+rVV10 single points in our DFT code, with a search for lower electronic states and Bader charges (96 atoms): 2,496 s on 8 vCPUs (AMD EPYC 9755).", "the phases, bands and saddle relaxed again in r²SCAN, in our DFT code, with steps from PET-MAD (96 atoms): 3,063 s on 8 vCPUs (AMD EPYC 9755).", "tighter r²SCAN relaxations of the phases in our DFT code (96 atoms): 442 s on 8 vCPUs (AMD EPYC 9755).", "r²SCAN single points in our DFT code, with a search for lower electronic states (96 atoms): 1,291 s on 8 vCPUs (AMD EPYC 9755).", "the phases, bands and saddle relaxed again in PBEsol, in our DFT code, with steps from PET-MAD (96 atoms): 3,069 s on 8 vCPUs (AMD EPYC 9755).", "tighter PBEsol relaxations of the phases in our DFT code (96 atoms): 286 s on 8 vCPUs (AMD EPYC 9755).", "PBEsol single points in our DFT code, with a search for lower electronic states (96 atoms): 243 s on 8 vCPUs (AMD EPYC 9755).", "the phases, bands and saddle relaxed again in LDA, in our DFT code, with steps from PET-MAD (96 atoms): 3,498 s on 8 vCPUs (AMD EPYC 9755).", "tighter LDA relaxations of the phases in our DFT code (96 atoms): 246 s on 8 vCPUs (AMD EPYC 9755).", "LDA single points in our DFT code, with a search for lower electronic states (96 atoms): 242 s on 8 vCPUs (AMD EPYC 9755).", "HSE06 single points in our DFT code, with a search for lower electronic states, 2 runs (96 atoms): 79 to 101 s each on one H100.", "r²SCAN+rVV10 single points in our DFT code, with a search for lower electronic states and Berry phases (96 atoms): 3,123 s on 8 vCPUs (AMD EPYC 9755).", "r²SCAN single points in our DFT code, with a search for lower electronic states and Berry phases (96 atoms): 3,639 s on 8 vCPUs (AMD EPYC 9755).", "PBEsol single points in our DFT code, with a search for lower electronic states and Berry phases (96 atoms): 889 s on 8 vCPUs (AMD EPYC 9755).", "LDA single points in our DFT code, with a search for lower electronic states and Berry phases (96 atoms): 783 s on 8 vCPUs (AMD EPYC 9755).", "r²SCAN+rVV10 single points in our DFT code, with a search for lower electronic states, 2 runs (96 atoms): 377 to 453 s each on 8 vCPUs (AMD EPYC 9755)."]}